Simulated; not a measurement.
{"formula": "CaBi6V4O20", "space_group": "P-1", "property": "point defect", "of": {"defect": "Bi on Ca's site"}, "method": {"name": "r²SCAN supercell at one k-point, searched from several starting structures in PBEsol, corrected for its size, and set against HSE06's band edges", "program": "VASP 6.6.1, with our DFT code for the band edges and the permittivity, and pydefect 0.10.1 for the correction"}, "notes": ["Charges from +3 to −1 were calculated, in a supercell of 93 atoms whose images lie 10.5 Å apart. There, at one mean-value k-point, away from Γ, VASP relaxed 17 defect structures with PBEsol, and then, with r²SCAN, the best at each charge that the defect held. A relaxation stops, often at its first step in the second functional, once it is predicted to gain under 4 meV more in the first or 8 meV in the second, and that gain is counted. One that runs out of steps may have up to 50 meV left. The size correction (after Kumagai and Oba) uses a static permittivity of 23 to 79 by axis.", "Only the nearest neighbours are listed, so longer bonds may be left out. In such a compound of Bi and V, HSE06's gap may be too wide as well as too narrow, and the levels' depths err with it. The edges' error also passes into the formation energies of charged states, and of those with a shallow or localised carrier.", "The remaining notes are on the crystal's structure and ground state.", "With spin–orbit coupling a gap in r²SCAN is usually too narrow, so it needn't be nearer the real one than the gap without."], "caution": "Some of these results are doubtful; see the notes after them.", "values": {"host_band_gap_eV": 3.98, "stable_charges": [1, 0], "further_charges_may_be_stable": true, "transition_levels": [{"charges": "+1/0", "above_valence_band_eV": 3.02, "below_conduction_band_eV": 0.96, "kind": "electron localised at the defect"}], "formation_energy_with_fermi_level_at_valence_band_top_eV": {"+1": -2.81, "0": 0.21}, "formation_energy_with_fermi_level_in_mid_gap_eV": -0.82, "growth_for_these_energies": {"favours_the_defect": "most", "chemical_potentials_from_elements_at_0_K_eV": {"Bi": 0.0, "Ca": -5.54}, "in_equilibrium_with": ["solid BiVO₄ from the Materials Project", "solid Bi₆V₃O₁₆ from the Materials Project"]}, "opposite_growth": {"chemical_potentials_from_elements_at_0_K_eV": {"Bi": -1.83, "Ca": -6.38}, "in_equilibrium_with": ["O₂ gas at 1000 K and 1 bar", "solid BiVO₄ from the Materials Project", "solid CaBiVO₅ from the Materials Project"], "adds_to_formation_energy_eV": 1.0}, "unpaired_electrons": {"+1": 0, "0": 1}, "capture_of_a_carrier": {"charge_before": 0, "captures": "hole", "zero_phonon_line_eV": 3.02, "relaxation_energy_eV": 1.01, "mean_phonon_energy_meV": 65, "huang_rhys_factor": null, "classical_barrier_to_nonradiative_capture_eV": 1.01, "emission_peak_if_radiative_eV": 2.01, "emission_width_at_300_K_eV": 0.65}}, "structure": {"cell": {"a": 7.069, "b": 7.882, "c": 9.441, "alpha": 106.35, "beta": 94.35, "gamma": 112.91}, "sites": [["Ca", "1a", 0, 0, 0], ["Bi", "2i", 0.1975, 0.7113, 0.6714], ["Bi", "2i", 0.3491, 0.1334, 0.5214], ["Bi", "2i", 0.4205, 0.7896, 0.0699], ["V", "2i", 0.0553, 0.2704, 0.7635], ["V", "2i", 0.3363, 0.3845, 0.2543], ["O", "2i", 0.0611, 0.8052, 0.4214], ["O", "2i", 0.0961, 0.2243, 0.2652], ["O", "2i", 0.1181, 0.8355, 0.1341], ["O", "2i", 0.1653, 0.5232, 0.8351], ["O", "2i", 0.2462, 0.1882, 0.7595], ["O", "2i", 0.3366, 0.9094, 0.8939], ["O", "2i", 0.3449, 0.2925, 0.0697], ["O", "2i", 0.3565, 0.6188, 0.3082], ["O", "2i", 0.4488, 0.9651, 0.6286], ["O", "2i", 0.4675, 0.6226, 0.6332]], "relaxed_in": "r²SCAN", "starting_structure": "a calculated one from the Materials Cloud three-dimensional crystals database, as copied in the data set Massive Atomic Diversity"}, "ground_state": {"method": "r²SCAN", "program": "our DFT code", "energy_above_hull_meV_per_atom": 0, "magnetic_order": "none"}, "notes_on_the_results": {"notes": ["Aligned by the mean electrostatic potential, HSE06's valence-band top lies 0.47 eV below r²SCAN's, and its conduction-band bottom 0.43 eV above r²SCAN's, whose gap is 3.08 eV with the supercell's settings. These values leave out spin–orbit coupling, which narrows the ground state's gap by 0.16 eV. Unless it is said below, a deep level stays put while those edges move, so its depth changes by that edge's shift.", "At the level (+1/0) the electron is localised on a single V (one with 4 O neighbours). Its energy is taken from the orbital that it fills, in the distorted cell with that orbital empty, since r²SCAN would spread it out, and moves with the conduction-band bottom from r²SCAN to HSE06. It isn't known whether the defect can turn negative, since no starting structure put a second electron into the first one's distortion.", "At a charge of +1, it has 7 O at 2.32 to 2.65 Å, where Ca had 6 O at 2.36 to 2.49 Å, and lies 0.3 Å off the site. At a charge of 0 the defect has the localised electron. 76% of its orbital is on one V. The V's 4 bonds to O, of 1.71 to 1.74 Å, lengthen by between 0.02 and 0.12 Å. Farther out, one Bi at 3.22 Å moves most, by 0.26 Å.", "At a charge of 0 the defect can capture a hole from the valence-band top, which frees 3.02 eV. The atoms then move, by 4.8 amu^½ Å in mass-weighted distance, and give 1.01 eV to phonons, so the emission peaks at 2.01 eV. Of that relaxation, 0.29 eV is the correction for the cell's size, mostly for the ions' polarisation beyond it. The motion and its forces are only those within the cell. By the forces that set off that motion, the phonons' mean energy is 65 meV, and so the Huang–Rhys factor is 16. That makes the band 0.60 eV wide at half its height in the cold, and 0.65 eV at 300 K. The two states' parabolas cross 1.0 eV up, which is the classical barrier to capture without light. Any error in HSE06's gap passes into these energies. Stiff modes rule the phonons' mean energy, and far softer ones the atoms' motion, so that Huang–Rhys factor can't be trusted. The hole is taken from its band's edge, though by this method it first traps itself in this crystal, by 0.31 eV, which would lower the zero-phonon line by as much. In our tests in GaN, this method's emission peaks were 0.15 to 0.9 eV too low.", "By this method an electron also traps itself in the perfect crystal, by 0.64 eV, so no more than the rest of its depth binds it to the defect.", "O₂ is taken as no richer than at 1000 K and 1 bar, and all else is at 0 K. With the Fermi level less than 2.81 eV above the valence-band top its energy is below zero, so it would form until it had pushed the Fermi level back.", "The remaining notes are on the crystal's structure and ground state.", "The ground state's band edges weren't searched for again with spin–orbit coupling, so its gap with that may be too wide.", "Without spin–orbit coupling, a wide gap in r²SCAN of an oxide of Bi is typically within about 10% of the measured edge of absorption."], "on_the_method": {"known_error": "This sort of defect wasn't checked systematically, but donors' levels deeper than 0.1 eV were 0.4 eV from measured ones on average, and anion vacancies' 0.6 eV; formation energies were 0.5 eV off for Schottky and Frenkel pairs, nearly all in halides, and a like calculation of neutral oxygen vacancies was 0.8 eV off."}}, "run_times": {"this_property": ["Our DFT code, r²SCAN single point (31 atoms, 24 k-points): 11 s on 16 vCPUs (AMD EPYC).", "Our DFT code, HSE06 single point with band energies (31 atoms, 18 k-points, bands at 4 k-points): 3.7 min on 16 vCPUs (AMD EPYC).", "Our DFT code, r²SCAN single point with band energies (31 atoms, 48 k-points, bands at 4 k-points): 14 s on 16 vCPUs (AMD EPYC).", "Our DFT code, r²SCAN DFPT Γ-point phonons, permittivity and Born charges with their ground state (31 atoms, 24 k-points, further k-points of its own for the field's response): 2.0 min on 16 vCPUs (AMD EPYC).", "Our DFT code, r²SCAN DFPT Γ-point phonons with their ground state (31 atoms, 100 k-points): 6.3 min on 16 vCPUs (AMD EPYC).", "pydefect, finite-size charge corrections, 24 runs: 2 to 6 s each on 4 vCPUs, summing to 65 s.", "Its runs, timed or not, include those on the perfect crystal, and any on an element, but not those behind its hull of competing phases."]}}